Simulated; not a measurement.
{"formula": "Ag3NbSe4", "space_group": "P-43m", "property": "band gap", "method": {"name": "HSE06, without phonons or spin–orbit coupling, but for the values that name the coupling", "program": "dft", "known_error": "In our tests on nine compounds of Cu with an early transition metal, HSE06 was usually too wide, by 0.3 eV on average, and in two such oxides of Ag it was within 0.25."}, "notes": ["HSE06's band edges were sought on its k-mesh, at points where the ground state's bands lie at or near their edges, and where its own levels pointed to a narrower gap. So a place that symmetry doesn't fix is usually taken from those bands, and is only rough.", "Coordinates of k are in the reciprocal axes of the conventional cell."], "values": {"band_gap_eV": 2.18, "gap_type": "indirect", "valence_top_at": "R", "conduction_bottom_at": "X", "least_direct_gap_eV": 2.57, "least_direct_gap_at": "near k = (0.5, 0.5, 0.25)", "band_gap_with_spin_orbit_eV": 2.15}, "structure": {"cell": {"a": 6.126}, "sites": [["Ag", "3c", 0, 0.5, 0.5], ["Nb", "1b", 0.5, 0.5, 0.5], ["Se", "4e", 0.2658, 0.2658, 0.2658]], "relaxed_in": "r²SCAN+rVV10", "starting_structure": "a calculated one, made by putting other elements into a structure from the Materials Project or the Crystallography Open Database and relaxing it with the learned potential PET-OMat"}, "ground_state": {"method": "r²SCAN+rVV10", "program": "dft", "energy_above_hull_meV_per_atom": 23, "band_gap_eV": 1.57, "magnetic_order": "none"}, "notes_on_the_results": {"notes": ["The gap with spin–orbit coupling is HSE06's, less the 0.03 eV that the coupling takes from the gap in r²SCAN on this structure."]}, "run_times": {"this_property": ["HSE06 single point with band energies (8 atoms, 54 k-points, bands at 3 k-points): 40 s on 16 vCPUs (AMD EPYC).", "r²SCAN single point, 2 runs (8 atoms): 7 s (54 k-points) and 15 s (256 k-points) on 4 vCPUs (AMD EPYC).", "r²SCAN single point with band energies, 2 runs (8 atoms, 54 k-points): 10 s (bands at 13 k-points) and 14 s (bands at 19 k-points) on 4 vCPUs (AMD EPYC).", "r²SCAN+SOC single point with band energies (8 atoms, 54 k-points, with a search for the band edges over many further k-points): 27 s on 16 vCPUs (AMD EPYC).", "Together these used 21 vCPU-minutes.", "Of these, the runs added for a study of the band edges with spin–orbit coupling (methods run: r²SCAN, r²SCAN+SOC) used 10 vCPU-minutes.", "A calculation may also rest on runs that weren't added for it."]}}